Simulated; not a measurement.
{"formula": "LaMnAl11", "space_group": "C2/m", "property": "electric field gradients and quadrupole couplings", "method": {"name": "r²SCAN", "program": "dft", "known_error": "In our tests on 74 crystals, none a known magnet or with a U, 83 quadrupole couplings lay typically 10% from the measured ones, but small ones can be far off, and in four salts with nearly degenerate d orbitals Fe's Mössbauer splittings were mostly 1.6 to 3 times too large."}, "notes": ["The gradients are for atoms at rest. Vzz is the tensor's principal value of largest size. A coupling is the size of eQVzz/h, for the isotope's tabulated quadrupole moment Q (Stone, IAEA, INDC(NDS)-0833, 2021). A site's number counts its element's sites in the structure's order.", "The gradients are those of the magnetic state, whose order, uneven filling of the orbitals or slight distortion can give a site a gradient or an asymmetry that the structure's symmetry forbids. Where it makes a site's atoms differ, the largest is given. An NQR line leaves out the hyperfine field of that order, which would split it.", "The remaining notes are on the crystal's structure and ground state.", "r²SCAN can give a metal moments that are too large, or that the real one lacks, and can choose the wrong order."], "caution": "Some of these results are doubtful; see the notes after them.", "values": {"sites": {"La": {"Vzz_1e21_V_per_m2": -5.71, "asymmetry": 0.02, "isotope": "139La", "quadrupole_coupling_size_MHz": 28.5, "highest_NQR_line_MHz": 6.1}, "Mn": {"Vzz_1e21_V_per_m2": 0.7, "asymmetry": 0.15, "isotope": "55Mn", "quadrupole_coupling_size_MHz": 5.59, "highest_NQR_line_MHz": 1.67}, "Al1": {"Vzz_1e21_V_per_m2": -2.32, "asymmetry": 0.1, "Vzz_axis": "towards a neighbouring Mn", "isotope": "27Al", "quadrupole_coupling_size_MHz": 8.21, "highest_NQR_line_MHz": 2.46}, "Al2": {"Vzz_1e21_V_per_m2": 1.09, "asymmetry": 0.12, "Vzz_axis": "at 85° to its shortest bond (to Al)", "isotope": "27Al", "quadrupole_coupling_size_MHz": 3.88, "highest_NQR_line_MHz": 1.16}, "Al3": {"Vzz_1e21_V_per_m2": 1.78, "asymmetry": 0.82, "Vzz_axis": "at 86° to its shortest bond (to Mn)", "isotope": "27Al", "quadrupole_coupling_size_MHz": 6.31, "highest_NQR_line_MHz": 1.72}, "Al4": {"Vzz_1e21_V_per_m2": -1.55, "asymmetry": 0.93, "Vzz_axis": "at 39° to its shortest bond (to Al)", "isotope": "27Al", "quadrupole_coupling_size_MHz": 5.48, "highest_NQR_line_MHz": 1.46}}}, "structure": {"cell": {"a": 5.222, "b": 12.814, "c": 7.14, "beta": 110.58}, "sites": [["La", "2a", 0, 0, 0], ["Mn", "2d", 0, 0.5, 0.5], ["Al", "2c", 0, 0, 0.5], ["Al", "4e", 0.25, 0.25, 0], ["Al", "8j", 0.1091, 0.3897, 0.2311], ["Al", "8j", 0.1916, 0.1741, 0.361]], "relaxed_in": "r²SCAN", "starting_structure": "a calculated one from the Alexandria database"}, "ground_state": {"method": "r²SCAN", "program": "dft", "energy_above_hull_meV_per_atom": 16, "magnetic_order": "antiferromagnetic"}, "notes_on_the_results": {"notes": ["By Löwdin's projections, Al1's p orbital along the axis of Vzz holds 0.84 electrons, and the two across it 0.71 each on average; Al3's p orbital along the axis of Vzz holds 0.68 electrons, and the two across it 0.75 each on average; Al4's p orbital along the axis of Vzz holds 0.76 electrons, and the two across it 0.65 each on average. These counts move charge from anions to cations, so they compare only between sites with like neighbours, and to about 0.03 electron. In our tests an imbalance of under 0.2 electron followed the gradient poorly.", "At La and Mn, a coarser mesh of k-points may change the gradient by up to a quarter, or by 0.04 × 10²¹ V/m² where it is small.", "Where the asymmetry is near 1, Vzz's sign and axis say little."]}, "run_times": {"this_property": ["r²SCAN single point with electric field gradients, 2 runs (26 atoms, spin-polarised): 23 s (120 k-points) and 31 s (224 k-points) on 16 vCPUs (AMD EPYC).", "r²SCAN single point (26 atoms, 192 k-points, spin-polarised): 38 s on 16 vCPUs (AMD EPYC).", "Together these used 25 vCPU-minutes."]}}